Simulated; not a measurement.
{"material": "amorphous SiO₂/largely crystalline HfO₂ with an oxide layer of 50% In and 50% Sr", "family": "dipole layers between amorphous silica and largely crystalline hafnia", "design": {"dopant": "Sr", "codopant": "In", "share": 50}, "added_cations_1e14_per_cm2": {"In": 3.63, "Sr": 3.63}, "method": "Learned potentials made this structure. NEP89 quenched the two films, and PET-MAD relaxed them, and then, with every mass set to 25 u, melted the middle of the stack at 5000 K, held it at 3200 K for 4.5 ps, cooled it to 1400 K in 9 ps and then to 100 K, and relaxed it. r²SCAN at 500 eV (PAW, Γ point, dipole correction) then relaxed it for up to 12 steps, towards 0.12 eV/Å. Atoms tagged 0 stayed where the potentials put them, and those tagged 2 moved as one body. The undoped stacks' and crystalline oxides' values were calculated beforehand in the DFT code, with the same PAW files. A threshold shift is the vacuum step of a blank, which is the same stack with a layer of HfO₂, less this stack's.", "check_against_measurements": "This method missed its check: for six elements, differences between mean shifts were 0.32 V off, where 0.25 was allowed and predicting no change gives 0.44. That supports a large change's direction, and not its size. The other quantities are unchecked. No measured shift was compared for In. Measured with Sr alone, in other stacks: the most negative of five caps of unknown dose (Kirsch et al., Applied Physics Letters, 2008), whose shifts were 0.25 to 0.6 V in size (Sivasubramani et al., VLSI Symposium 2007).", "limits": "There is no silicon channel, gate metal or fixed charge, and the layer was put at the interface by hand. The potentials have no explicit long-range electrostatics. PET-MAD's energies favour large dipoles more than r²SCAN's do, so it probably exaggerates differences between layers. The slab's free faces can set its gap. The melt's height is fixed by an assumed volume for each oxide, which the added thickness mostly repeats.", "note": "This is one small glass. Its step scatters from glass to glass by 0.6 to 1.2 V, depending on the layer, so only the mean of many is a prediction. A state's shares are as the DFT code divides it among the atoms, and another division would give other shares.", "zero_of_the_shifts": "The blank only adds HfO₂ to HfO₂, which should shift nothing, yet its vacuum step lies 0.26 ± 0.05 V from that of the stack with no layer, for an unknown cause. So the zero of these shifts is unsure by about that much, and those from the blank were mostly more negative than the measured ones.", "threshold_shift_of_all_cells_V": {"mean": -0.814, "standard_error": 0.07, "cells": 127, "mean_from_the_stack_with_no_layer": -0.549}, "r2SCAN": {"vacuum_step_hafnia_less_silica_eV": 0.061, "slab_gap_eV": 2.265, "highest_filled_state_shares": {"O": 0.95, "Si": 0.0, "Hf": 0.04, "In": 0.01, "Sr": 0.0}, "lowest_empty_state_shares": {"O": 0.56, "Si": 0.05, "Hf": 0.08, "In": 0.31, "Sr": 0.02}, "threshold_shift_V": -1.151, "largest_force_left_eV_per_angstrom": 0.173, "dopants": {"In": {"effective_coordination_number": 3.89, "oxygen_bond_angstrom": 2.055, "share_of_its_oxygens_on_Si": 0.31, "share_of_its_oxygens_on_Hf": 0.69}, "Sr": {"effective_coordination_number": 4.98, "oxygen_bond_angstrom": 2.51, "share_of_its_oxygens_on_Si": 0.11, "share_of_its_oxygens_on_Hf": 0.95}}, "Si_O_Si_bridges": 45, "oxygens_on_one_Si": 6, "O_O_bonds": 0}, "structure_from_the_learned_potentials": {"cell_angstrom": [10.5, 10.5, 29.0], "elements": "O O O Si O O Si Si O O O O O O Si O O Si Si O O O Si O O Si Si Si Si O O O Si Si O O O O O O O O O Si O Si O O O O O O Si Si Si O Si O Si O Si O O Si O Si Si O O O O O O O Hf Hf O O O Hf O O O Hf O Hf Hf O O O O Hf O Hf O O Hf O Hf O Hf O O Hf O Hf O O O O O O Hf O O O O Hf Hf Hf O O O O O Hf O Hf O O O Hf Hf Hf O O Hf O Hf O O O O O O In O O Sr O In In O O In O O O Sr Sr O Sr", "tags": "010101000100110001111001111100000010100001110011001100111000000011110011212111122111122221111111211112222122122221112211222111121211211221221121111111111111111111", "positions_angstrom": [[1.491, 1.993, 8.736], [2.522, 3.95, 10.354], [9.067, 2.102, 5.231], [7.06, 0.188, 13.186], [9.126, 8.83, 7.388], [1.966, 8.366, 12.781], [10.117, 4.784, 8.112], [3.852, 3.66, 6.4], [1.049, 8.034, 7.455], [8.1, 9.824, 14.113], [8.272, 7.332, 5.388], [5.706, 0.946, 7.958], [7.27, 2.08, 9.772], [0.295, 10.176, 8.807], [5.2, 6.271, 7.014], [8.322, 10.027, 5.193], [3.523, 3.583, 7.96], [0.564, 1.005, 9.615], [2.199, 3.837, 11.958], [0.564, 3.85, 12.065], [7.7, 7.693, 10.755], [2.605, 4.09, 5.487], [10.39, 8.672, 8.391], [1.482, 0.536, 10.942], [9.617, 6.067, 11.69], [8.342, 2.113, 10.992], [6.756, 9.005, 10.594], [9.85, 4.541, 11.247], [1.323, 4.971, 5.862], [8.034, 4.657, 5.584], [4.728, 7.453, 6.008], [4.507, 6.543, 8.462], [7.152, 0.854, 8.709], [3.943, 8.838, 6.304], [3.063, 8.038, 10.378], [4.949, 4.838, 6.31], [10.184, 4.626, 9.678], [9.481, 3.463, 7.408], [6.614, 1.457, 5.512], [8.233, 0.871, 7.49], [0.058, 4.29, 5.122], [7.497, 10.046, 9.595], [2.864, 2.355, 12.386], [4.112, 7.986, 9.123], [1.112, 4.947, 7.49], [1.286, 8.006, 5.842], [9.757, 1.602, 10.326], [3.678, 1.661, 10.005], [4.82, 10.1, 5.877], [6.773, 6.34, 7.275], [8.535, 3.644, 11.483], [10.146, 7.858, 9.773], [9.26, 3.594, 5.791], [5.319, 1.043, 6.367], [2.833, 2.847, 9.201], [4.504, 7.743, 12.664], [3.023, 1.075, 11.371], [9.29, 6.03, 7.473], [9.034, 8.709, 5.764], [0.013, 8.662, 5.114], [8.076, 6.075, 6.391], [2.578, 8.879, 5.454], [1.52, 6.485, 5.365], [8.101, 0.973, 5.867], [6.46, 9.678, 12.026], [3.365, 8.542, 11.917], [9.267, 7.527, 11.101], [9.605, 8.519, 12.355], [3.565, 8.89, 7.883], [4.25, 2.17, 5.971], [5.426, 8.609, 9.806], [7.957, 1.238, 12.274], [6.957, 5.353, 23.179], [0.629, 10.299, 19.833], [4.245, 5.59, 23.279], [8.514, 8.442, 18.438], [2.823, 5.338, 17.689], [5.894, 0.26, 19.887], [9.889, 7.23, 19.235], [4.362, 1.688, 23.319], [8.269, 0.239, 23.321], [3.433, 9.246, 21.112], [7.638, 4.133, 20.227], [9.203, 5.338, 19.522], [5.994, 0.876, 14.176], [7.026, 7.281, 22.493], [1.463, 3.546, 21.71], [5.323, 7.303, 23.712], [0.043, 3.471, 23.298], [0.268, 4.949, 18.217], [3.423, 2.43, 17.524], [9.639, 1.277, 19.368], [1.878, 0.319, 16.245], [4.924, 8.924, 19.561], [8.36, 1.313, 20.956], [6.709, 8.204, 18.978], [9.619, 9.061, 23.114], [4.259, 7.186, 18.733], [3.969, 5.223, 19.546], [2.324, 6.456, 20.262], [0.57, 1.661, 15.564], [8.085, 8.039, 23.886], [8.372, 6.164, 21.348], [9.235, 5.09, 22.873], [5.752, 1.937, 21.886], [1.956, 0.002, 18.308], [2.776, 2.097, 22.237], [4.955, 5.378, 21.464], [0.749, 0.975, 13.721], [2.391, 5.003, 22.716], [3.04, 10.48, 23.478], [8.544, 8.994, 21.404], [6.447, 3.859, 21.731], [5.5, 7.868, 15.894], [2.432, 3.839, 19.877], [2.913, 1.001, 19.903], [10.318, 6.75, 23.359], [4.234, 8.917, 22.948], [4.48, 6.363, 16.733], [4.601, 1.563, 18.992], [4.692, 3.638, 23.793], [5.553, 10.498, 23.439], [8.08, 3.278, 22.777], [7.569, 6.637, 13.92], [0.698, 1.771, 17.992], [8.814, 7.924, 14.536], [6.059, 2.137, 17.413], [9.446, 1.782, 22.656], [8.757, 2.823, 18.434], [0.267, 0.333, 23.266], [5.357, 5.021, 17.987], [6.876, 3.708, 18.396], [6.889, 0.098, 21.813], [1.793, 3.525, 17.876], [4.104, 10.11, 18.047], [2.938, 7.331, 23.174], [1.748, 0.201, 21.745], [8.736, 10.378, 18.315], [1.355, 6.808, 21.967], [5.86, 8.752, 21.546], [0.33, 1.953, 21.102], [0.066, 5.034, 21.208], [0.897, 8.777, 22.082], [8.603, 8.258, 16.459], [2.736, 5.013, 12.885], [1.782, 6.454, 13.995], [3.628, 10.206, 11.97], [10.389, 6.667, 14.663], [9.435, 4.577, 16.029], [8.037, 5.356, 17.887], [1.388, 6.836, 18.427], [5.563, 6.75, 14.078], [3.003, 7.045, 15.457], [9.197, 2.105, 15.643], [0.53, 9.92, 12.611], [5.081, 5.085, 15.21], [1.721, 8.635, 17.704], [1.292, 3.49, 15.844], [7.556, 0.541, 16.294], [4.62, 2.781, 15.415], [5.244, 3.37, 19.809], [3.626, 9.377, 15.62]]}, "structure_after_r2SCAN": {"cell_angstrom": [10.5, 10.5, 29.0], "elements": "O O O Si O O Si Si O O O O O O Si O O Si Si O O O Si O O Si Si Si Si O O O Si Si O O O O O O O O O Si O Si O O O O O O Si Si Si O Si O Si O Si O O Si O Si Si O O O O O O O Hf Hf O O O Hf O O O Hf O Hf Hf O O O O Hf O Hf O O Hf O Hf O Hf O O Hf O Hf O O O O O O Hf O O O O Hf Hf Hf O O O O O Hf O Hf O O O Hf Hf Hf O O Hf O Hf O O O O O O In O O Sr O In In O O In O O O Sr Sr O Sr", "tags": "010101000100110001111001111100000010100001110011001100111000000011110011212111122111122221111111211112222122122221112211222111121211211221221121111111111111111111", "positions_angstrom": [[1.491, 1.993, 8.736], [2.532, 3.943, 10.35], [9.067, 2.102, 5.231], [7.008, 0.224, 13.101], [9.126, 8.83, 7.388], [2.044, 8.392, 12.737], [10.117, 4.784, 8.112], [3.852, 3.66, 6.4], [1.049, 8.034, 7.455], [8.061, 9.906, 14.035], [8.272, 7.332, 5.388], [5.706, 0.946, 7.958], [7.297, 2.117, 9.713], [0.293, 10.178, 8.789], [5.2, 6.271, 7.014], [8.322, 10.027, 5.193], [3.523, 3.583, 7.96], [0.576, 0.993, 9.623], [2.218, 3.824, 11.957], [0.587, 3.89, 12.051], [7.732, 7.691, 10.767], [2.605, 4.09, 5.487], [10.39, 8.672, 8.391], [1.539, 0.521, 10.893], [9.645, 6.094, 11.701], [8.358, 2.143, 10.954], [6.777, 8.984, 10.558], [9.878, 4.578, 11.237], [1.323, 4.971, 5.862], [8.034, 4.657, 5.584], [4.728, 7.453, 6.008], [4.507, 6.543, 8.462], [7.152, 0.854, 8.709], [3.943, 8.838, 6.304], [3.047, 8.074, 10.314], [4.949, 4.838, 6.31], [10.218, 4.652, 9.669], [9.481, 3.463, 7.408], [6.614, 1.457, 5.512], [8.233, 0.871, 7.49], [0.058, 4.29, 5.122], [7.513, 10.05, 9.579], [2.872, 2.327, 12.365], [4.124, 7.989, 9.11], [1.112, 4.947, 7.49], [1.286, 8.006, 5.842], [9.767, 1.605, 10.309], [3.719, 1.675, 9.973], [4.82, 10.1, 5.877], [6.773, 6.34, 7.275], [8.556, 3.681, 11.427], [10.143, 7.838, 9.749], [9.26, 3.594, 5.791], [5.319, 1.043, 6.367], [2.833, 2.844, 9.2], [4.607, 7.7, 12.418], [3.057, 1.068, 11.326], [9.29, 6.03, 7.473], [9.034, 8.709, 5.764], [0.013, 8.662, 5.114], [8.076, 6.075, 6.391], [2.578, 8.879, 5.454], [1.52, 6.485, 5.365], [8.101, 0.973, 5.867], [6.455, 9.661, 11.972], [3.409, 8.544, 11.848], [9.31, 7.57, 11.131], [9.663, 8.608, 12.307], [3.565, 8.89, 7.883], [4.25, 2.17, 5.971], [5.469, 8.596, 9.73], [7.835, 1.315, 12.2], [6.936, 5.599, 22.729], [0.454, 10.444, 19.243], [4.224, 5.836, 22.829], [8.716, 8.974, 18.663], [2.862, 5.576, 17.213], [5.824, 0.552, 19.474], [9.988, 7.428, 18.948], [4.341, 1.933, 22.868], [8.248, 0.484, 22.871], [3.421, 9.512, 20.66], [7.527, 4.478, 19.772], [9.177, 5.539, 19.019], [5.845, 0.87, 14.002], [7.006, 7.526, 22.042], [1.442, 3.792, 21.26], [5.302, 7.549, 23.262], [0.022, 3.716, 22.848], [0.254, 5.25, 17.669], [3.353, 2.632, 17.014], [9.671, 1.684, 18.942], [1.685, 0.416, 15.701], [4.95, 9.188, 19.133], [8.349, 1.583, 20.532], [6.84, 8.575, 18.658], [9.598, 9.306, 22.664], [4.375, 7.401, 18.387], [3.93, 5.432, 19.146], [2.319, 6.673, 19.813], [0.364, 1.892, 15.236], [8.065, 8.284, 23.435], [8.351, 6.409, 20.898], [9.214, 5.336, 22.423], [5.731, 2.183, 21.435], [1.895, 0.208, 17.801], [2.755, 2.343, 21.787], [4.934, 5.623, 21.014], [0.314, 1.214, 13.36], [2.37, 5.249, 22.266], [3.019, 10.725, 23.028], [8.523, 9.24, 20.954], [6.426, 4.105, 21.281], [5.668, 8.212, 15.586], [2.363, 4.046, 19.384], [2.783, 1.21, 19.417], [10.297, 6.996, 22.908], [4.214, 9.163, 22.498], [4.614, 6.683, 16.417], [4.509, 1.825, 18.558], [4.671, 3.883, 23.343], [5.532, 10.744, 22.989], [8.059, 3.523, 22.327], [7.858, 6.706, 14.113], [0.679, 2.017, 17.474], [8.964, 8.178, 14.701], [6.036, 2.372, 17.044], [9.425, 2.028, 22.205], [8.946, 3.378, 18.218], [0.246, 0.578, 22.816], [5.326, 5.207, 17.617], [6.839, 3.971, 17.978], [6.868, 0.343, 21.363], [1.76, 3.817, 17.364], [4.123, 10.386, 17.592], [2.917, 7.576, 22.724], [1.728, 0.447, 21.295], [8.532, 10.871, 18.112], [1.334, 7.054, 21.517], [5.839, 8.997, 21.095], [0.359, 2.135, 20.675], [0.023, 5.228, 20.745], [0.876, 9.022, 21.631], [8.867, 8.676, 16.555], [2.819, 4.965, 12.881], [1.872, 6.404, 14.016], [3.686, 10.215, 11.931], [10.564, 6.961, 14.704], [9.27, 4.825, 15.565], [7.955, 5.6, 17.405], [1.352, 7.063, 17.958], [5.876, 7.017, 13.849], [3.187, 7.342, 15.149], [8.988, 2.249, 15.454], [0.643, 9.936, 12.693], [5.251, 5.371, 14.924], [1.902, 8.827, 17.296], [1.135, 3.748, 15.35], [7.303, 0.493, 16.165], [4.68, 3.072, 15.022], [5.168, 3.584, 19.408], [3.719, 9.685, 15.199]]}, "run_times": ["melt and quench of 2 cells with the learned potential PET-MAD, 64 runs (162 atoms): 3,182 to 5,678 s each on 4 vCPUs (AMD EPYC, Intel Xeon).", "r²SCAN relaxation, 128 runs (162 atoms): 132 to 921 s each on 16 vCPUs (AMD EPYC, Intel Xeon).", "HSE06 single point, 4 runs (162 atoms): 503 to 770 s each on 16 vCPUs (AMD EPYC)."]}